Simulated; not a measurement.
{"material": "monolayer WSSe (Se side down) on ZrN(100)", "family": "contacts to monolayer semiconductors", "design": {"channel": "Se-down-WSSe", "contact": "ZrN", "face": null}, "system": "monolayer WSSe (Se side down) on ZrN(100)", "channel": "WSSe (Se side down)", "contact": "ZrN", "contact_structure": "rock salt", "contact_face": "(100)", "method": "One unstrained sheet on a slab of the contact, relaxed in r²SCAN+rVV10 by our DFT code, with 0.1 eV of Gaussian smearing, from a structure that the learned potential PET-MAD had chosen and relaxed. The free sheet's HSE06 band edges, with spin–orbit shifts from r²SCAN in VASP, are placed by the electrostatic potential at the sheet's innermost atoms. The values are the cells' weighted mean.", "check_against_measurements": {"summary": "Against published spectra of 18 monolayers on clean conductors (such as those of Bruix et al.), hole barriers were 0.20 eV off (root mean square, and 0.64 at worst), and the change from one channel to another 0.13 eV off, while three monolayer transistors' electron barriers (Xing et al. and Liu et al.) were 0.16 to 0.63 eV under the calculated ones. The change from one contact to another is much less sure: in those spectra it was 0.23 eV off, no better than predicting no change (0.20), and in devices, mostly of thicker flakes that were calculated as one sheet, it was 0.34 eV off against 0.42, a gain that rests on one laboratory's series, with only 5 of 14 large calculated changes measured at half their size or more. One more measured contact gave no result, as its relaxation didn't settle. A later comparison, with one spectrum each of MoSSe, WSSe, PtTe₂, phosphorene, arsenene and PbI₂ (such as that of Sakano et al.), was worse: their hole barriers were 0.38 eV off (0.73 for phosphorene), and a change of channel 0.41 eV, against 0.73 for predicting none. Beyond those, only the dichalcogenides of Mo and W, PtSe₂, InSe and GaSe were compared. The other properties, the metallic compounds and most of the other contacts weren't.", "properties": {"electron barrier": {"bar": "missed, with an error of 0.23 eV in a change of contact in spectra, against 0.20 for predicting no change, though it met the bar in devices and, over all the spectra, for a change of channel", "least_change_taken_as_resolved": "0.45 eV"}, "hole barrier": {"bar": "missed, with an error of 0.23 eV in a change of contact in spectra, against 0.20 for predicting no change, though it met the bar in devices and, over all the spectra, for a change of channel", "least_change_taken_as_resolved": "0.45 eV"}}, "failed": {"a barrier's change between two contacts, against spectra": "an error in a change of 0.23 eV, against a bar of 0.40 and 0.20 for predicting no change, though it beat that against devices"}}, "limits": "This is an ideal, clean and static contact to an undoped sheet, unlike a metal that is evaporated straight onto one. The free sheet's edges are moved rigidly, which leaves out the contact's screening of the gap and the mixing of their states. Barriers read from transistors can be far lower. Only pure Fe, Co and Ni have spin, and no charge density wave is looked for, though a contact's free top layer can relax into one. The sheet can shift one thin slab's work function by up to about 0.3 eV.", "notes": ["its edges are moved with the potential at its middle, so once carriers enter a band that lies on one side, the barriers can be off by about 0.3 eV"], "caution": "Some of these results are doubtful; see the notes after them.", "definitions": "The electron barrier is the sheet's conduction edge less the Fermi level, and the hole barrier the Fermi level less its valence edge. The spacing is between the two facing planes of atoms. The work of separation parts the two without letting either relax.", "free_sheet": {"structure": "Janus 2H", "lattice_A": [3.233, 3.233], "ionisation_energy_eV": 5.216, "electron_affinity_eV": 3.286}, "values": {"electron_barrier_eV": 0.288, "hole_barrier_eV": 1.642, "work_function_of_slab_underside_eV": 2.158, "vacuum_level_change_on_adding_sheet_eV": 2.156, "rigid_work_of_separation_J_per_m2": 0.875, "spacing_between_outer_planes_A": 3.047}, "cells": [{"contact_thickness": "4 planes", "contact_strains": [-0.0011, -0.0113], "area_A2": 72.42, "weight": 0.5, "values": {"electron_barrier_eV": 0.308, "hole_barrier_eV": 1.622, "work_function_of_slab_underside_eV": 2.112, "vacuum_level_change_on_adding_sheet_eV": 2.222, "rigid_work_of_separation_J_per_m2": 0.903, "spacing_between_outer_planes_A": 3.038}, "largest_force_eV_per_A": 0.01, "structure_from_learned_potential": {"cell_A": [[3.233, 0.0, 0.0], [0.0, 22.399, 0.0], [0.0, 0.0, 27.456]], "symbols": ["W", "S", "Se", "W", "S", "Se", "W", "S", "Se", "W", "S", "Se", "W", "S", "Se", "W", "S", "Se", "W", "S", "Se", "W", "S", "Se", "Zr", "Zr", "Zr", "Zr", "Zr", "Zr", "Zr", "N", "N", "N", "N", "N", "N", "N", "Zr", "Zr", "Zr", "Zr", "Zr", "Zr", "Zr", "N", "N", "N", "N", "N", "N", "N", "Zr", "Zr", "Zr", "Zr", "Zr", "Zr", "Zr", "N", "N", "N", "N", "N", "N", "N", "Zr", "Zr", "Zr", "Zr", "Zr", "Zr", "Zr", "N", "N", "N", "N", "N", "N", "N"], "positions_A": [[2.338, 12.113, 18.908], [2.349, 14.033, 20.374], [2.364, 13.898, 17.145], [3.966, 14.899, 18.792], [3.95, 16.837, 20.23], [3.932, 16.664, 16.994], [2.332, 17.689, 18.644], [2.354, 19.611, 20.115], [2.374, 19.504, 16.896], [3.974, 20.508, 18.558], [3.95, 22.39, 20.081], [3.933, 22.385, 16.864], [2.33, 23.337, 18.553], [2.353, 25.166, 20.135], [2.372, 25.266, 16.914], [3.973, 26.158, 18.633], [3.951, 27.941, 20.267], [3.935, 28.113, 17.031], [2.331, 28.947, 18.777], [2.346, 30.743, 20.406], [2.359, 30.88, 17.179], [3.965, 31.734, 18.905], [3.956, 33.59, 20.456], [3.944, 33.59, 17.219], [-0.026, 19.207, 13.928], [0.022, 16.015, 13.931], [-0.007, 12.806, 13.92], [-0.005, 9.592, 13.919], [0.022, 6.383, 13.93], [-0.026, 3.188, 13.928], [0.026, -0.001, 13.93], [1.616, 20.806, 13.945], [1.625, 17.615, 13.962], [1.613, 14.413, 13.98], [1.624, 11.2, 13.99], [1.615, 7.986, 13.988], [1.624, 4.782, 13.971], [1.617, 1.592, 13.949], [1.616, 20.799, 11.645], [1.616, 17.599, 11.645], [1.616, 14.399, 11.645], [1.616, 11.199, 11.645], [1.616, 8.0, 11.645], [1.616, 4.8, 11.645], [1.616, 1.6, 11.645], [0.0, 0.0, 11.754], [0.0, 19.199, 11.754], [0.0, 15.999, 11.754], [0.0, 12.799, 11.754], [0.0, 9.6, 11.754], [0.0, 6.4, 11.754], [0.0, 3.2, 11.754], [0.0, 0.0, 9.415], [0.0, 19.199, 9.415], [0.0, 15.999, 9.415], [0.0, 12.799, 9.415], [0.0, 9.6, 9.415], [0.0, 6.4, 9.415], [0.0, 3.2, 9.415], [1.616, 1.6, 9.337], [1.616, 20.799, 9.337], [1.616, 17.599, 9.337], [1.616, 14.399, 9.337], [1.616, 11.199, 9.337], [1.616, 8.0, 9.337], [1.616, 4.8, 9.337], [1.616, 1.6, 7.2], [1.616, 20.799, 7.2], [1.616, 17.599, 7.2], [1.616, 14.399, 7.2], [1.616, 11.199, 7.2], [1.616, 8.0, 7.2], [1.616, 4.8, 7.2], [0.0, 3.2, 7.0], [0.0, 0.0, 7.0], [0.0, 19.199, 7.0], [0.0, 15.999, 7.0], [0.0, 12.799, 7.0], [0.0, 9.6, 7.0], [0.0, 6.4, 7.0]]}, "structure_after_dft": {"cell_A": [[3.233, 0.0, 0.0], [0.0, 22.399, 0.0], [0.0, 0.0, 27.456]], "symbols": ["W", "S", "Se", "W", "S", "Se", "W", "S", "Se", "W", "S", "Se", "W", "S", "Se", "W", "S", "Se", "W", "S", "Se", "W", "S", "Se", "Zr", "Zr", "Zr", "Zr", "Zr", "Zr", "Zr", "N", "N", "N", "N", "N", "N", "N", "Zr", "Zr", "Zr", "Zr", "Zr", "Zr", "Zr", "N", "N", "N", "N", "N", "N", "N", "Zr", "Zr", "Zr", "Zr", "Zr", "Zr", "Zr", "N", "N", "N", "N", "N", "N", "N", "Zr", "Zr", "Zr", "Zr", "Zr", "Zr", "Zr", "N", "N", "N", "N", "N", "N", "N"], "positions_A": [[2.352, 12.124, 18.865], [2.363, 14.043, 20.326], [2.376, 13.906, 17.078], [3.979, 14.91, 18.752], [3.964, 16.846, 20.184], [3.946, 16.675, 16.934], [2.349, 17.7, 18.61], [2.374, 19.618, 20.079], [2.395, 19.516, 16.843], [3.99, 20.518, 18.534], [3.965, 22.396, 20.051], [3.946, 22.393, 16.823], [2.349, 23.344, 18.534], [2.37, 25.174, 20.107], [2.39, 25.269, 16.873], [3.985, 26.165, 18.615], [3.964, 27.953, 20.233], [3.947, 28.114, 16.986], [2.348, 28.955, 18.75], [2.362, 30.755, 20.365], [2.375, 30.884, 17.12], [3.979, 31.74, 18.867], [3.968, 33.601, 20.406], [3.959, 33.596, 17.159], [-0.032, 19.209, 13.94], [0.023, 16.015, 13.942], [-0.007, 12.807, 13.933], [-0.013, 9.593, 13.93], [0.026, 6.386, 13.94], [-0.033, 3.19, 13.939], [0.029, 0.002, 13.937], [1.614, 20.803, 13.926], [1.617, 17.61, 13.934], [1.616, 14.409, 13.943], [1.618, 11.199, 13.955], [1.614, 7.988, 13.95], [1.619, 4.786, 13.942], [1.614, 1.592, 13.93], [1.616, 20.799, 11.653], [1.616, 17.599, 11.653], [1.616, 14.399, 11.653], [1.616, 11.199, 11.653], [1.616, 8.0, 11.653], [1.616, 4.8, 11.653], [1.616, 1.6, 11.653], [0.0, 0.0, 11.755], [0.0, 19.199, 11.755], [0.0, 15.999, 11.755], [0.0, 12.799, 11.755], [0.0, 9.6, 11.755], [0.0, 6.4, 11.755], [0.0, 3.2, 11.755], [0.0, 0.0, 9.426], [0.0, 19.199, 9.426], [0.0, 15.999, 9.426], [0.0, 12.799, 9.426], [0.0, 9.6, 9.426], [0.0, 6.4, 9.426], [0.0, 3.2, 9.426], [1.616, 1.6, 9.348], [1.616, 20.799, 9.348], [1.616, 17.599, 9.348], [1.616, 14.399, 9.348], [1.616, 11.199, 9.348], [1.616, 8.0, 9.348], [1.616, 4.8, 9.348], [1.616, 1.6, 7.21], [1.616, 20.799, 7.21], [1.616, 17.599, 7.21], [1.616, 14.399, 7.21], [1.616, 11.199, 7.21], [1.616, 8.0, 7.21], [1.616, 4.8, 7.21], [0.0, 3.2, 7.06], [0.0, 0.0, 7.06], [0.0, 19.199, 7.06], [0.0, 15.999, 7.06], [0.0, 12.799, 7.06], [0.0, 9.6, 7.06], [0.0, 6.4, 7.06]]}}, {"contact_thickness": "5 planes", "contact_strains": [-0.0011, -0.0113], "area_A2": 72.42, "weight": 0.5, "values": {"electron_barrier_eV": 0.268, "hole_barrier_eV": 1.662, "work_function_of_slab_underside_eV": 2.204, "vacuum_level_change_on_adding_sheet_eV": 2.09, "rigid_work_of_separation_J_per_m2": 0.847, "spacing_between_outer_planes_A": 3.056}, "largest_force_eV_per_A": 0.014, "structure_from_learned_potential": {"cell_A": [[3.233, 0.0, 0.0], [0.0, 22.399, 0.0], [0.0, 0.0, 29.788]], "symbols": ["W", "S", "Se", "W", "S", "Se", "W", "S", "Se", "W", "S", "Se", "W", "S", "Se", "W", "S", "Se", "W", "S", "Se", "W", "S", "Se", "Zr", "Zr", "Zr", "Zr", "Zr", "Zr", "Zr", "N", "N", "N", "N", "N", "N", "N", "Zr", "Zr", "Zr", "Zr", "Zr", "Zr", "Zr", "N", "N", "N", "N", "N", "N", "N", "Zr", "Zr", "Zr", "Zr", "Zr", "Zr", "Zr", "N", "N", "N", "N", "N", "N", "N", "Zr", "Zr", "Zr", "Zr", "Zr", "Zr", "Zr", "N", "N", "N", "N", "N", "N", "N", "Zr", "Zr", "Zr", "Zr", "Zr", "Zr", "Zr", "N", "N", "N", "N", "N", "N", "N"], "positions_A": [[2.32, 12.112, 21.24], [2.333, 14.035, 22.702], [2.347, 13.894, 19.475], [3.95, 14.898, 21.119], [3.935, 16.839, 22.551], [3.916, 16.659, 19.316], [2.317, 17.688, 20.962], [2.34, 19.611, 22.432], [2.361, 19.501, 19.214], [3.96, 20.507, 20.874], [3.935, 22.388, 22.397], [3.916, 22.384, 19.18], [2.315, 23.336, 20.869], [2.338, 25.163, 22.452], [2.358, 25.266, 19.232], [3.958, 26.156, 20.951], [3.935, 27.936, 22.587], [3.919, 28.114, 19.352], [2.314, 28.945, 21.1], [2.33, 30.737, 22.733], [2.342, 30.882, 19.509], [3.948, 31.732, 21.235], [3.938, 33.588, 22.788], [3.927, 33.589, 19.551], [-0.027, 19.208, 16.236], [0.022, 16.016, 16.24], [-0.007, 12.806, 16.227], [-0.005, 9.592, 16.227], [0.022, 6.383, 16.239], [-0.026, 3.189, 16.235], [0.027, -0.001, 16.239], [1.617, 20.807, 16.267], [1.625, 17.616, 16.284], [1.613, 14.414, 16.304], [1.625, 11.2, 16.315], [1.615, 7.985, 16.312], [1.624, 4.782, 16.295], [1.616, 1.592, 16.269], [1.616, 20.799, 13.978], [1.616, 17.599, 13.978], [1.616, 14.399, 13.978], [1.616, 11.199, 13.978], [1.616, 8.0, 13.978], [1.616, 4.8, 13.978], [1.616, 1.6, 13.978], [0.0, 0.0, 14.032], [0.0, 19.199, 14.032], [0.0, 15.999, 14.032], [0.0, 12.799, 14.032], [0.0, 9.6, 14.032], [0.0, 6.4, 14.032], [0.0, 3.2, 14.032], [0.0, 0.0, 11.69], [0.0, 19.199, 11.69], [0.0, 15.999, 11.69], [0.0, 12.799, 11.69], [0.0, 9.6, 11.69], [0.0, 6.4, 11.69], [0.0, 3.2, 11.69], [1.616, 1.6, 11.689], [1.616, 20.799, 11.689], [1.616, 17.599, 11.689], [1.616, 14.399, 11.689], [1.616, 11.199, 11.689], [1.616, 8.0, 11.689], [1.616, 4.8, 11.689], [1.616, 1.6, 9.406], [1.616, 20.799, 9.406], [1.616, 17.599, 9.406], [1.616, 14.399, 9.406], [1.616, 11.199, 9.406], [1.616, 8.0, 9.406], [1.616, 4.8, 9.406], [0.0, 3.2, 9.372], [0.0, 0.0, 9.372], [0.0, 19.199, 9.372], [0.0, 15.999, 9.372], [0.0, 12.799, 9.372], [0.0, 9.6, 9.372], [0.0, 6.4, 9.372], [0.0, 3.2, 7.208], [0.0, 0.0, 7.208], [0.0, 19.199, 7.208], [0.0, 15.999, 7.208], [0.0, 12.799, 7.208], [0.0, 9.6, 7.208], [0.0, 6.4, 7.208], [1.616, 4.8, 7.0], [1.616, 1.6, 7.0], [1.616, 20.799, 7.0], [1.616, 17.599, 7.0], [1.616, 14.399, 7.0], [1.616, 11.199, 7.0], [1.616, 8.0, 7.0]]}, "structure_after_dft": {"cell_A": [[3.233, 0.0, 0.0], [0.0, 22.399, 0.0], [0.0, 0.0, 29.788]], "symbols": ["W", "S", "Se", "W", "S", "Se", "W", "S", "Se", "W", "S", "Se", "W", "S", "Se", "W", "S", "Se", "W", "S", "Se", "W", "S", "Se", "Zr", "Zr", "Zr", "Zr", "Zr", "Zr", "Zr", "N", "N", "N", "N", "N", "N", "N", "Zr", "Zr", "Zr", "Zr", "Zr", "Zr", "Zr", "N", "N", "N", "N", "N", "N", "N", "Zr", "Zr", "Zr", "Zr", "Zr", "Zr", "Zr", "N", "N", "N", "N", "N", "N", "N", "Zr", "Zr", "Zr", "Zr", "Zr", "Zr", "Zr", "N", "N", "N", "N", "N", "N", "N", "Zr", "Zr", "Zr", "Zr", "Zr", "Zr", "Zr", "N", "N", "N", "N", "N", "N", "N"], "positions_A": [[2.337, 12.119, 21.2], [2.347, 14.04, 22.658], [2.359, 13.902, 19.416], [3.963, 14.907, 21.084], [3.948, 16.847, 22.509], [3.931, 16.667, 19.264], [2.333, 17.696, 20.931], [2.358, 19.618, 22.392], [2.379, 19.508, 19.161], [3.974, 20.516, 20.844], [3.949, 22.392, 22.36], [3.93, 22.389, 19.132], [2.333, 23.338, 20.84], [2.354, 25.165, 22.416], [2.375, 25.268, 19.186], [3.971, 26.162, 20.927], [3.949, 27.942, 22.553], [3.933, 28.114, 19.306], [2.332, 28.948, 21.072], [2.346, 30.744, 22.692], [2.356, 30.882, 19.452], [3.962, 31.735, 21.197], [3.953, 33.593, 22.74], [3.944, 33.594, 19.495], [-0.034, 19.209, 16.223], [0.023, 16.015, 16.226], [-0.007, 12.806, 16.215], [-0.011, 9.594, 16.213], [0.025, 6.385, 16.224], [-0.034, 3.19, 16.222], [0.031, 0.002, 16.222], [1.614, 20.803, 16.256], [1.618, 17.61, 16.265], [1.615, 14.41, 16.274], [1.619, 11.201, 16.286], [1.614, 7.99, 16.28], [1.619, 4.786, 16.272], [1.614, 1.592, 16.259], [1.616, 20.799, 13.982], [1.616, 17.599, 13.982], [1.616, 14.399, 13.982], [1.616, 11.199, 13.982], [1.616, 8.0, 13.982], [1.616, 4.8, 13.982], [1.616, 1.6, 13.982], [0.0, 0.0, 14.004], [0.0, 19.199, 14.004], [0.0, 15.999, 14.004], [0.0, 12.799, 14.004], [0.0, 9.6, 14.004], [0.0, 6.4, 14.004], [0.0, 3.2, 14.004], [0.0, 0.0, 11.687], [0.0, 19.199, 11.687], [0.0, 15.999, 11.687], [0.0, 12.799, 11.687], [0.0, 9.6, 11.687], [0.0, 6.4, 11.687], [0.0, 3.2, 11.687], [1.616, 1.6, 11.694], [1.616, 20.799, 11.694], [1.616, 17.599, 11.694], [1.616, 14.399, 11.694], [1.616, 11.199, 11.694], [1.616, 8.0, 11.694], [1.616, 4.8, 11.694], [1.616, 1.6, 9.408], [1.616, 20.799, 9.408], [1.616, 17.599, 9.408], [1.616, 14.399, 9.408], [1.616, 11.199, 9.408], [1.616, 8.0, 9.408], [1.616, 4.8, 9.408], [0.0, 3.2, 9.4], [0.0, 0.0, 9.4], [0.0, 19.199, 9.4], [0.0, 15.999, 9.4], [0.0, 12.799, 9.4], [0.0, 9.6, 9.4], [0.0, 6.4, 9.4], [0.0, 3.2, 7.221], [0.0, 0.0, 7.221], [0.0, 19.199, 7.221], [0.0, 15.999, 7.221], [0.0, 12.799, 7.221], [0.0, 9.6, 7.221], [0.0, 6.4, 7.221], [1.616, 4.8, 7.046], [1.616, 1.6, 7.046], [1.616, 20.799, 7.046], [1.616, 17.599, 7.046], [1.616, 14.399, 7.046], [1.616, 11.199, 7.046], [1.616, 8.0, 7.046]]}}], "notes_on_the_results": {"notes": ["the sheet is polar, so its ionisation energy and affinity are those of the side that faces the contact; on the free sheet's far side the vacuum level differs from that side's by +0.71 eV, in r²SCAN", "some of the sheet's atoms lie about a bond's length from the contact's, so mixed states may lie in its gap"]}, "run_times": ["starting structure from the learned potential PET-MAD, 2 runs (80 to 94 atoms): 42 to 54 s each on 16 vCPUs (AMD EPYC, Intel Xeon).", "r²SCAN+rVV10 relaxation in our DFT code, 2 runs (80 to 94 atoms): 682 to 745 s each on 16 vCPUs (AMD EPYC, Intel Xeon).", "r²SCAN+rVV10 single point in our DFT code, 2 runs (80 to 94 atoms): 104 to 120 s each on 60 vCPUs (AMD EPYC).", "r²SCAN+rVV10 single points on the whole and its two parts in our DFT code, 2 runs (80 to 94 atoms): 524 to 1,191 s each on 16 vCPUs (Intel Xeon)."]}